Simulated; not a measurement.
{"series": "Ar through openings in monolayer 1H-MoS₂", "what_changes": "the opening", "about": "These values are gathered from the members' own records, and the series may have further members that aren't given here. A pair of members is compared in the methods that have both. The methods disagree on it if two put it in opposite orders, each by more than any stated margin, and it's otherwise too close to tell if one is within that margin. Signs are counted likewise. A percentage is null where the mean size is within the margin. Agreement between methods doesn't show that they're right.", "quantities": [{"quantity": "the highest saddle on the lowest way through that was found, over the free gas and the empty sheet (negative where it's no barrier to a molecule that comes from the gas), in eV", "methods_and_checks": ["Plane-wave PAW DFT in VASP 6.6.1, on a neutral, free-standing sheet. r²SCAN+rVV10 (in TaS₂ and NbS₂, rev-vdW-DF2) relaxed the minima and paths, which the learned potential PET-MAD-S 1.6 proposed, and the other functionals are single points at its structures. Energies are static, with no zero-point terms. This kind missed four of its five marks against measurements, in r²SCAN+rVV10, one of them only for want of two rates. The barriers out of bilayer silica's cage for Ar, Kr and Xe are 1% under, 11% over and 22% over those that we infer from release temperatures on Ru (Zhong et al., Adv. Funct. Mater. 29, 1806583), so their rise from Ar to Xe is 57% too steep. Ten wells on graphene are 19% deeper in all than values scaled from graphite's, and neon's twice as deep. Three wells' heights are within 4%. Of twelve measured limits on rates through perfect sheets, ten are met, and for two we have no rate. We found no measured barrier for a known vacancy, boundary or hole, so those are unchecked. The search can miss a lower path or minimum. Eight random cases were searched again, harder and from another seed: seven gave the same within 2 meV, and one a top 16% higher. In cells 1.8 times as large, three cases on graphene and h-BN had tops and wells within 7%. The other functionals are at the main one's lattice constant, so part of their spread is strain. In graphene and h-BN, RPBE gains about 0.8 eV for each Å by which the sheet's bonds lengthen in all, which can be most of a low barrier, and rev-vdW-DF2 a third of that. On the chalcogenides that turns the relaxations' noise into up to 0.01 eV, or all of helium's well. "], "members": [{"member": "O in place of one S of the upper face", "note": "There is no barrier to give, as the learned potential found no way on which the gas came through whole and left the sheet's atoms in their places. DFT didn't test that."}, {"member": "Re in place of one Mo", "note": "There is no barrier to give, as in r²SCAN+rVV10 the gas broke, or tore the sheet, on each path that was tried."}, {"member": "a 21.8° tilt boundary of pentagons and heptagons, with S–S bonds", "note": "There is no barrier to give, as a single point at the top, of the empty sheet or of the free gas gave no result. A run on the finer k-mesh gave no result, so all values are from the coarser one."}, {"member": "no defect", "r²SCAN+rVV10": 13.35, "HSE06+D3(BJ)": 13.4, "rev-vdW-DF2": 12.73, "RPBE+D3(0)": 13.47}, {"member": "one Mo vacancy", "note": "1 of the proposed minima didn't relax in DFT, and could be lower.", "r²SCAN+rVV10": 4.2, "HSE06+D3(BJ)": 3.72, "rev-vdW-DF2": 4.1, "RPBE+D3(0)": 4.47}, {"member": "one S vacancy in the upper face", "note": "There is no barrier to give, as the learned potential found no way on which the gas came through whole and left the sheet's atoms in their places. DFT didn't test that."}, {"member": "two S vacancies, one in each face and as close as they can be", "r²SCAN+rVV10": 6.24, "HSE06+D3(BJ)": 5.49, "rev-vdW-DF2": 6.16, "RPBE+D3(0)": 6.77}, {"member": "two neighbouring S vacancies in the upper face", "note": "There is no barrier to give, as the learned potential found no way on which the gas came through whole and left the sheet's atoms in their places. DFT didn't test that."}, {"member": "a vacancy of one Mo and three of its S neighbours (cut from the upper face)", "note": "At the path's start one of the sheet's atoms has gone over to its other face, so the well there is of another form of the opening, and isn't given. The path's images include that atom's move, which the gas needn't cause.", "r²SCAN+rVV10": 4.04, "HSE06+D3(BJ)": 3.79, "rev-vdW-DF2": 4.07, "RPBE+D3(0)": 4.33}, {"member": "a vacancy of one Mo and all its six S neighbours", "note": "In r²SCAN+rVV10 the cell's moment at the top isn't that of the empty sheet and the free gas, so the top and any rate assume that the spin changes freely on the way. ", "r²SCAN+rVV10": 0.59, "HSE06+D3(BJ)": 0.46, "rev-vdW-DF2": 0.41, "RPBE+D3(0)": 0.53}, {"member": "a hole of one ring (three Mo and three S columns)", "note": "In r²SCAN+rVV10 the path's images show no hump of over 0.02 eV, so no saddle was climbed. "}], "agreement": {"margin": 0.05, "all methods": {"on_each_member's_sign": {"agree": 5, "disagree": 0}, "on_each_pair's_order": {"agree": 9, "disagree": 1}}, "HSE06+D3(BJ) against r²SCAN+rVV10": {"on_each_member's_sign": {"agree": 5, "disagree": 0}, "on_each_pair's_order": {"agree": 9, "disagree": 1}, "mean_difference": -0.312, "mean_absolute_difference_as_percent_of_the_mean_size": 5.8, "mean_absolute_difference_in_changes_between_members_as_percent_of_their_mean_size": 7.0}, "rev-vdW-DF2 against r²SCAN+rVV10": {"on_each_member's_sign": {"agree": 5, "disagree": 0}, "on_each_pair's_order": {"agree": 9, "disagree": 0, "too_close_to_tell": 1}, "mean_difference": -0.19, "mean_absolute_difference_as_percent_of_the_mean_size": 3.6, "mean_absolute_difference_in_changes_between_members_as_percent_of_their_mean_size": 5.1}, "RPBE+D3(0) against r²SCAN+rVV10": {"on_each_member's_sign": {"agree": 5, "disagree": 0}, "on_each_pair's_order": {"agree": 10, "disagree": 0}, "mean_difference": 0.23, "mean_absolute_difference_as_percent_of_the_mean_size": 4.5, "mean_absolute_difference_in_changes_between_members_as_percent_of_their_mean_size": 4.9}}}, {"quantity": "the lowest unbonded minimum that was found at the opening before any hump of the way through, from above, over the free gas and the empty sheet (negative where it binds), in eV", "methods_and_checks": ["Plane-wave PAW DFT in VASP 6.6.1, on a neutral, free-standing sheet. r²SCAN+rVV10 (in TaS₂ and NbS₂, rev-vdW-DF2) relaxed the minima and paths, which the learned potential PET-MAD-S 1.6 proposed, and the other functionals are single points at its structures. Energies are static, with no zero-point terms. This kind missed four of its five marks against measurements, in r²SCAN+rVV10, one of them only for want of two rates. The barriers out of bilayer silica's cage for Ar, Kr and Xe are 1% under, 11% over and 22% over those that we infer from release temperatures on Ru (Zhong et al., Adv. Funct. Mater. 29, 1806583), so their rise from Ar to Xe is 57% too steep. Ten wells on graphene are 19% deeper in all than values scaled from graphite's, and neon's twice as deep. Three wells' heights are within 4%. Of twelve measured limits on rates through perfect sheets, ten are met, and for two we have no rate. We found no measured barrier for a known vacancy, boundary or hole, so those are unchecked. The search can miss a lower path or minimum. Eight random cases were searched again, harder and from another seed: seven gave the same within 2 meV, and one a top 16% higher. In cells 1.8 times as large, three cases on graphene and h-BN had tops and wells within 7%. The other functionals are at the main one's lattice constant, so part of their spread is strain. In graphene and h-BN, RPBE gains about 0.8 eV for each Å by which the sheet's bonds lengthen in all, which can be most of a low barrier, and rev-vdW-DF2 a third of that. On the chalcogenides that turns the relaxations' noise into up to 0.01 eV, or all of helium's well. "], "members": [{"member": "O in place of one S of the upper face", "r²SCAN+rVV10": -0.144, "HSE06+D3(BJ)": -0.176, "rev-vdW-DF2": -0.141, "RPBE+D3(0)": -0.133}, {"member": "Re in place of one Mo", "r²SCAN+rVV10": -0.092, "HSE06+D3(BJ)": -0.131, "rev-vdW-DF2": -0.09, "RPBE+D3(0)": -0.094}, {"member": "a 21.8° tilt boundary of pentagons and heptagons, with S–S bonds", "r²SCAN+rVV10": -0.114, "HSE06+D3(BJ)": -0.145, "rev-vdW-DF2": -0.108, "RPBE+D3(0)": -0.104}, {"member": "no defect", "r²SCAN+rVV10": -0.092, "HSE06+D3(BJ)": -0.131, "rev-vdW-DF2": -0.09, "RPBE+D3(0)": -0.093}, {"member": "one Mo vacancy", "r²SCAN+rVV10": -0.092, "HSE06+D3(BJ)": -0.126, "rev-vdW-DF2": -0.086, "RPBE+D3(0)": -0.084}, {"member": "one S vacancy in the upper face", "r²SCAN+rVV10": -0.151, "HSE06+D3(BJ)": -0.192, "rev-vdW-DF2": -0.135, "RPBE+D3(0)": -0.136}, {"member": "two S vacancies, one in each face and as close as they can be", "r²SCAN+rVV10": -0.149, "HSE06+D3(BJ)": -0.189, "rev-vdW-DF2": -0.132, "RPBE+D3(0)": -0.134}, {"member": "two neighbouring S vacancies in the upper face", "r²SCAN+rVV10": -0.141, "HSE06+D3(BJ)": -0.18, "rev-vdW-DF2": -0.127, "RPBE+D3(0)": -0.128}, {"member": "a vacancy of one Mo and three of its S neighbours (cut from the upper face)", "note": "At the path's start one of the sheet's atoms has gone over to its other face, so the well there is of another form of the opening, and isn't given. The path's images include that atom's move, which the gas needn't cause."}, {"member": "a vacancy of one Mo and all its six S neighbours", "r²SCAN+rVV10": -0.147, "HSE06+D3(BJ)": -0.188, "rev-vdW-DF2": -0.131, "RPBE+D3(0)": -0.132}, {"member": "a hole of one ring (three Mo and three S columns)", "r²SCAN+rVV10": -0.287, "HSE06+D3(BJ)": -0.33, "rev-vdW-DF2": -0.212, "RPBE+D3(0)": -0.206}], "agreement": {"margin": 0.02, "all methods": {"on_each_member's_sign": {"agree": 10, "disagree": 0}, "on_each_pair's_order": {"agree": 28, "disagree": 0, "too_close_to_tell": 17}}, "HSE06+D3(BJ) against r²SCAN+rVV10": {"on_each_member's_sign": {"agree": 10, "disagree": 0}, "on_each_pair's_order": {"agree": 29, "disagree": 0, "too_close_to_tell": 16}, "mean_difference": -0.0379, "mean_absolute_difference_as_percent_of_the_mean_size": 26.9, "mean_absolute_difference_in_changes_between_members_as_percent_of_their_mean_size": 8.2}, "rev-vdW-DF2 against r²SCAN+rVV10": {"on_each_member's_sign": {"agree": 10, "disagree": 0}, "on_each_pair's_order": {"agree": 29, "disagree": 0, "too_close_to_tell": 16}, "mean_difference": 0.0157, "mean_absolute_difference_as_percent_of_the_mean_size": 11.1, "mean_absolute_difference_in_changes_between_members_as_percent_of_their_mean_size": 33.9}, "RPBE+D3(0) against r²SCAN+rVV10": {"on_each_member's_sign": {"agree": 10, "disagree": 0}, "on_each_pair's_order": {"agree": 29, "disagree": 0, "too_close_to_tell": 16}, "mean_difference": 0.0165, "mean_absolute_difference_as_percent_of_the_mean_size": 12.1, "mean_absolute_difference_in_changes_between_members_as_percent_of_their_mean_size": 35.7}}}]}